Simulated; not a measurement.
{"formula": "YCo2CP", "space_group": "Cmcm", "property": "magnetic ground state among collinear orders", "method": {"name": "r²SCAN", "program": "dft", "known_error": "On metals of V to Ni other than oxides and halides in our tests, it told rightly whether a magnet has a net moment or is an antiferromagnet in 82 of 96, made strong magnets' net moments 14% too large on average, and gave moments to 13 of 22 that have no magnetic order. Its competing phases and elements may have used any of our builds. Put on one zero, their energies agreed within 0.13 meV per atom in nine of ten, but about one magnetic run in fifty ended in another state."}, "notes": ["The moments are spins alone, and a site's is that within a sphere whose radius is about 0.4 of its atom's shortest bond.", "r²SCAN puts the magnetic metals Cr, Fe and Co too low in energy beside many of their compounds, so one that has been made can seem unstable, most of all where that element is among its competing phases.", "Plain r²SCAN's moments in the antiferromagnetic metals that we tested were about right where the measured ones are large, but 1 to 2 μB too high where those are about 2 μB or less. Plain r²SCAN also gives moments, small or large, to many metals that have no magnetic order."], "caution": "Some of these results are doubtful; see the notes after them.", "values": {"magnetic_order": "antiferromagnetic", "kind_of_order_is_decided_in_this_method": true, "net_moment_μB_per_formula_unit": 0.0, "site_moments_μB": {"Co": [0.47, -0.47]}, "list_of_orders": [{"order": "the ground state's order (spins opposed in none of the Co–Co pairs at 2.57 Å, none at 2.63 Å and all at 3.52 Å)", "energy_meV_per_magnetic_atom": -3.4}, {"order": "spins opposed in all of the Co–Co pairs at 2.57 Å, none at 2.63 Å and all at 3.52 Å", "energy_meV_per_magnetic_atom": -2.0}, {"order": "spins opposed in none of the Co–Co pairs at 2.57 Å, half at 2.63 Å and all at 3.52 Å (0.3 μB on Co)", "energy_meV_per_magnetic_atom": -1.1}, {"order": "no moments", "energy_meV_per_magnetic_atom": 0}]}, "structure": {"cell": {"a": 3.659, "b": 10.411, "c": 6.585}, "sites": [["Y", "4c", 0, 0.4542, 0.25], ["Co", "8f", 0, 0.1664, 0.0552], ["C", "4a", 0, 0, 0], ["P", "4c", 0, 0.7301, 0.25]], "relaxed_in": "r²SCAN", "starting_structure": "a calculated one, made by putting other elements into a structure from the Materials Project or the Crystallography Open Database and relaxing it with the learned potential PET-OMat"}, "ground_state": {"method": "r²SCAN", "program": "dft", "energy_above_hull_meV_per_atom": 110}, "notes_on_the_results": {"notes": ["By their coarse meshes of k-points, the list's energies can be several meV off.", "Spins are parallel out to 2.63 Å, and opposed in all of the Co–Co pairs at 3.54 Å and in none at 3.66 Å. The spins form (010) layers 1.7 to 3.5 Å apart, two up and two down. DFT often gives a metal weak moments that the real one lacks, so this one's may not be real.", "This is the lowest state found from 15 collinear starts. The list's distances and energies, per Co, are from rougher runs with fewer k-points, on the structure relaxed from parallel spins. With the two compared states relaxed and with the full k-points, this state lies 4.3 meV per Co below the state without moments."]}}